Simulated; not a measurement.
{"what": "Modifying a surface, as before an etch: added F, on bare Nb(100)", "coverage": "2 F atoms in the cell, which is 2.3 per nm², or 1/4 for each (1×1) cell of the unreconstructed face", "series": "The coverage changes, through 1, 2, 4, 6, 8, 12, 16 and 24 in the cell.", "method": "Plane-wave PAW DFT in our DFT code, with a smooth cutoff centred on 570 eV, a shifted 4×4 mesh, a dipole correction, and Gaussian smearing of 0.2 eV, extrapolated to zero. Slabs and gases were relaxed in r²SCAN+rVV10. RPBE and rev-vdW-DF2 are single points on the r²SCAN+rVV10 structures and lattice, and of those only rev-vdW-DF2 has dispersion. The cell keeps the untreated lattice, so a modified layer can be strained. Energies have no zero-point, thermal or spin–orbit terms, and none is a barrier. Each slab's energy had a search for lower electronic states, spin-polarised ones included. Each gas is the lowest of a few shapes, in each functional's own lowest spin, which needn't be the measured ground state.", "starting_surface": "Nb₅₆, over 86.8 Å². The slab was cut from the bulk crystal, with 7 atomic layers. The lowest 2 are held at the bulk's places.", "search": "Basin hopping with short anneals, on the learned potentials PET-MAD-XS and PET-MAD-S (1.6), which have no spin, tried 7,503 structures, with the added atoms on the surface, in its bonds and beneath it. The surface's own atoms could move, but none was added or lost. A structure didn't count if a molecule had come off, if two like added atoms had bonded, if one lay among the held atoms, or if it stood over 6 Å above the starting top. DFT calculated 9 of them and relaxed 7, with PET-MAD-S choosing the optimiser's steps. 1 other went uncalculated, for want of time. The lowest in this cell needn't be the real surface's form, nor one that it can reach.", "known_errors": "This kind's check against measurements passed for structures, and missed for energies and levels. In r²SCAN+rVV10, 25 bond lengths of adatoms on metals, Si and Ge were off by a mean 1.3% (0.03 Å), and the commonest site was right in all 30 layers, though for I on Ni(100) the lowest structure was a rebuilt one, and not the measured overlayer. It overbound H, O, Cl and I on metals by a mean 12% of the bond to the free atom (0.41 eV in 14 cases, against a mark of 8%), and by 28% in the four with a halogen. On those 14, rev-vdW-DF2 erred by 12% and RPBE by 5%. They take the lowest calculated coverage, which can be below the measured one. In r²SCAN+rVV10, eight changes of a work function, ionisation energy or electron affinity were off by a mean 38% (0.51 eV, against a mark of 25%), and 11 of 12 measured signs were right. The largest error was 87% (2.6 eV), for O on diamond, where the search found a rebuilt layer that the real surface needn't have. Against nine measured enthalpies of reactions among main-group gases, the bare electronic energies were off by a mean 2% (0.16 eV) in r²SCAN+rVV10, 8% in RPBE, 5% in rev-vdW-DF2 and 2% in HSE06. Against four of tungsten's fluorides, which also lack spin–orbit coupling, r²SCAN+rVV10 overbound by a mean 7% (0.9 eV). Removal energies haven't been checked against measurements, and aren't etch rates. They can jump by several eV between coverages, with how well the hole heals. Of about 1,600 whose remaining atoms another calculation also reached, a fifth were over 10% lower with the rest in its lowest known form. RPBE's removal energies can be far below the others'. In one test each on Si, TiN and HfO₂, relaxing the slabs in RPBE at its own volume raised them by 1, 5 and 19% (up to 0.65 eV), which closed under a fifth of that difference. A second search, twice as hard and from another seed, ended over 0.05 eV a cell above or below the first in 3 of 78 plain overlayers, and in 33 of 76 rebuilt layers. Those 33 differed by a median 3% of the mean reaction energy (0.04 eV), and four by over 10%. On the same structures and one k-point, VASP differed from our DFT code by a mean 0.7% in both 173 reaction energies (0.01 eV) and 100 removal energies (0.03 eV).", "doubts": ["Some of these results are doubtful; see the notes after them."], "lowest_structure_in_r²SCAN+rVV10": "The added atoms lie on the surface, and break none of its back bonds.", "reaction_energies_eV (negative is downhill)": [{"reaction": "1/2 F₂(g) → F(surface)", "mean_from_the_starting_surface": {"r²SCAN+rVV10": -5.22, "RPBE": -4.66, "rev-vdW-DF2": -4.92}, "methods_on_its_sign": "they agree", "mean_from_1_to_2_in_the_cell": {"r²SCAN+rVV10": -5.24, "RPBE": -4.66, "rev-vdW-DF2": -4.92}}, {"reaction": "F(g) → F(surface)", "mean_from_the_starting_surface": {"r²SCAN+rVV10": -6.09, "RPBE": -5.64, "rev-vdW-DF2": -6.09}, "methods_on_its_sign": "they agree"}, {"reaction": "HF(g) → F(surface) + 1/2 H₂(g)", "mean_from_the_starting_surface": {"r²SCAN+rVV10": -2.41, "RPBE": -1.97, "rev-vdW-DF2": -2.21}, "methods_on_its_sign": "they agree"}], "taking_off_an_atom": {"about": "The energy to take one atom of the surface into the gas, alone or with ligands from within 5 Å. PET-MAD-S ranked up to 12 unlike atoms that have enough within that reach, mostly with only their own and the nearest others, and DFT relaxed what the easiest of those left behind. That had no further search, so each value is an upper bound on its reaction's energy in this cell. A lone atom was taken from a modified site. Bonds and moves are net changes, since a like atom can drop into the hole. Only these products were tried.", "from_this_surface": [{"leaves_as": "Nb(g)", "its_unpaired_electrons_in_r²SCAN+rVV10": 5, "energy_eV": {"r²SCAN+rVV10": 7.52, "RPBE": 6.8, "rev-vdW-DF2": 7.98}, "methods_on_the_sign": "they agree", "bonds_cut": {"Nb–Nb": 5, "Nb–F": 1}, "atoms_tried": 1, "largest_move_of_the_rest_Å": 1.49}], "from_the_starting_surface": [{"leaves_as": "Nb(g)", "its_unpaired_electrons_in_r²SCAN+rVV10": 5, "energy_eV": {"r²SCAN+rVV10": 7.13, "RPBE": 6.56, "rev-vdW-DF2": 7.65}, "methods_on_the_sign": "they agree", "bonds_cut": {"Nb–Nb": 4}, "atoms_tried": 3, "largest_move_of_the_rest_Å": 0.21, "doubts": ["Some of these results are doubtful; see the notes after them."], "notes_on_the_results": {"doubts": ["It's magnetic in r²SCAN+rVV10 (2.5 μB over all atoms) but hardly or not at all in RPBE, so that may be r²SCAN's known excess of magnetism."]}}]}, "the_modified_layer": {"about": "All in r²SCAN+rVV10, as means over each group. For the surface's own atoms, two numbers are the values before and after the modification. Bonds are judged by distance. A back bond joins two of the starting surface's atoms, other than H and terminal groups, and counts as broken once it's 25% longer or another atom has gone into it. ICOHP (more negative for a stronger covalent bond, and not a bond energy) and the bond order ICOBI come from our DFT code's own, still provisional projection, and compare only between bonds of the same elements. Bader's charges are left out where their basins are in doubt. Löwdin's depend on the projection, and show only trends.", "added_atoms": [{"atoms": "2 F, bonded to 2 Nb", "height_over_those_Å": 1.53, "Bader_charge_e": -0.77, "Löwdin_charge_e": -0.49, "F–Nb": {"length_Å": 2.12, "ICOHP_eV": -3.06, "ICOBI": 0.34}}], "lowest_and_highest_added_atom_over_the_starting_top_Å": [1.66, 1.66], "mean_distance_to_the_nearest_like_added_atom_Å": {"F": 3.18}, "the_surface's_atoms": [{"atoms": "4 Nb, bonded to 1 F of the added atoms", "rise_Å": 0.13, "Bader_charge_e": [-0.1, 0.34], "change_of_Löwdin_charge_e": 0.28, "back_bonds_an_atom": {"before": 4.8, "kept": 4.8, "new": {"Nb": 1.0}}, "kept_back_bonds": {"to": "Nb", "length_Å": [2.8, 2.893], "ICOHP_eV": [-2.1, -1.87], "ICOBI": [0.626, 0.546]}}], "broken_back_bonds_in_the_cell": 0, "the_cell's_net_and_summed_absolute_moments_μB": {"before": [0.0, 4.4], "after": [0.0, 2.9], "note": "2.4 of that last sum lies on the held atoms at the slab's back, and not in the modified layer."}}, "levels_eV": {"work_function_before_and_after": {"r²SCAN+rVV10": [3.66, 3.82], "RPBE": [3.42, 3.62], "rev-vdW-DF2": [3.86, 4.05]}, "its_change": {"r²SCAN+rVV10": 0.15, "RPBE": 0.19, "rev-vdW-DF2": 0.18}}, "other_structures": {"others_that_r²SCAN+rVV10_relaxed_to_within_0.01_to_0.2_eV_a_cell": 4, "some_with_other_sites_or_bonds (which needn't be the next lowest)": [{"r²SCAN+rVV10_energy_above_this_one_eV_a_cell": 0.25, "added_atoms": "1 F bonded to 1 Nb; 1 F bonded to 2 Nb. Broken bonds of the surface's own: 0."}]}, "structure": {"about": "Relaxed in r²SCAN+rVV10, in Cartesian Å, and without its 32 deepest atoms.", "cell": [[9.317, 0.0, 0.0], [0.0, 9.317, 0.0], [0.0, 0.0, 29.0]], "added": ["F 5.79 8.21 13.36", "F 3.55 1.14 13.36"], "others": ["Nb 6.90 9.18 11.83", "Nb 4.83 7.11 11.83", "Nb 2.44 0.18 11.83", "Nb 4.51 2.25 11.83", "Nb 9.25 2.27 11.69", "Nb 2.42 4.76 11.69", "Nb 6.92 4.60 11.69", "Nb 0.09 7.08 11.69", "Nb 0.01 4.67 10.29", "Nb 6.97 2.32 10.28", "Nb 2.37 7.03 10.28", "Nb 0.01 0.02 10.24", "Nb 4.67 4.67 10.24", "Nb 7.02 6.99 10.23", "Nb 2.32 2.36 10.23", "Nb 4.67 0.02 10.20", "Nb 0.00 2.35 8.62", "Nb 7.00 4.66 8.62", "Nb 2.33 4.68 8.62", "Nb 0.02 7.00 8.62", "Nb 4.68 2.35 8.60", "Nb 7.01 0.02 8.60", "Nb 2.33 0.00 8.60", "Nb 4.66 6.99 8.60"]}, "notes_on_the_results": {"doubts": ["It's magnetic in r²SCAN+rVV10 (2.9 μB over all atoms) but hardly or not at all in RPBE, so that may be r²SCAN's known excess of magnetism.", "Of the starting surface: It's magnetic in r²SCAN+rVV10 (4.4 μB over all atoms) but hardly or not at all in RPBE, so that may be r²SCAN's known excess of magnetism."]}, "run_times": ["r²SCAN+rVV10 relaxation of the starting surface in our DFT code, with other functionals' single points (56 atoms): 2,202 s on 32 vCPUs (AMD EPYC).", "r²SCAN+rVV10 relaxations of a gas in our DFT code, with other functionals' single points, 5 runs (1 to 2 atoms): 29 to 1,851 s each on 8 vCPUs (AMD EPYC).", "relaxations with the treatment undone, on the learned potential PET-MAD-S (1.6): 21 s on 32 vCPUs (AMD EPYC 9755).", "r²SCAN+rVV10 relaxations of the surfaces that products leave behind, in our DFT code, with other functionals' single points, 2 runs (55 to 57 atoms): 3,825 to 6,250 s each on 32 vCPUs (AMD EPYC 9755, Intel Xeon 6975P-C).", "basin hopping on the learned potentials PET-MAD-XS and PET-MAD-S (1.6), 2 runs (58 atoms): 478 to 487 s each on 16 vCPUs (AMD EPYC, Intel Xeon).", "r²SCAN+rVV10 relaxations of a coverage's candidates in our DFT code, with other functionals' single points (58 atoms): 18,185 s on 32 vCPUs (AMD EPYC 9755)."]}